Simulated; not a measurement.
{"formula": "HfZn2", "space_group": "Fd-3m", "property": "sound speeds, the Debye temperature, and rough estimates of the thermal conductivity", "method": {"name": "Christoffel's equation for sound, starting from the crystal as relaxed in MS2", "program": "VASP 6.6.1", "run_in": "MS2", "by_quantity": ["Debye temperature, longitudinal speed of sound, transverse speed of sound: MS2, from the elastic constants"], "in_general": "The elastic constants, from strained cells in the ground state's own method, give the speeds and the Debye temperature. Cahill's model gives the conductivity of a glass, and Slack's formula a rough one for the crystal, with no scattering calculated and the anharmonicity guessed from Poisson's ratio. In our test on 51 measured crystals, with r²SCAN's elastic constants, Slack's was typically off by a factor of 2.6, either way. The ground state's own program gives the stresses. Our own scripts fit the elastic constants to them, and apply the published formulas.", "caveats": ["In our tests on magnetic metals, MS2's runs in VASP on one structure settled in states up to 0.17 eV per atom apart."]}, "structure": {"origin_choice": 2, "cell": {"a": 7.212}, "sites": [["Hf", "8a", 0.125, 0.125, 0.125], ["Zn", "16d", 0.5, 0.5, 0.5]], "relaxed_in": "MS2", "starting_structure": "a measured one from the Crystallography Open Database"}, "values": {"longitudinal_sound_speed_of_a_polycrystal_in_km/s": 4.48, "shear_sound_speed_of_a_polycrystal_in_km/s": 2.49, "Debye_mean_of_the_sound_speeds_in_km/s": 2.77, "highest_sound_speed_in_any_direction_in_km/s": 4.49, "lowest_sound_speed_in_any_direction_in_km/s": 2.46, "acoustic_impedance_of_a_polycrystal_in_MRayl": 49.1, "Debye_temperature_from_the_elastic_constants_in_K": 330, "least_lattice_thermal_conductivity_at_300_K_by_Cahill's_model_in_W/(m_K)": 0.78, "lattice_thermal_conductivity_at_300_K_by_Slack's_formula_in_W/(m_K)": null}, "notes_on_the_results": {"notes": ["Sound, from the elastic constants by VASP's MS2: in a polycrystal 4.48 km/s lengthwise and 2.49 in shear, from a bulk modulus of 130 GPa, a shear modulus of 67.7 GPa and a density of 10.95 g/cm³. Its acoustic impedance is 49.1 MRayl.", "The three waves' speeds in km/s are 4.46, 2.50 and 2.50 along a. Over all directions they range from 2.46 to 4.49.", "Debye temperature: 330 K, from a mean speed of 2.77 km/s, which is over the single crystal's directions and weights the slowest waves most.", "Cahill's model gives 0.78 W/(m K) at 300 K for the conductivity that its lattice would have as a glass, which is roughly the least that it could have.", "In MS2 it is a metal, whose electrons carry and scatter heat, so Slack's estimate is left out."]}, "run_times": {"this_calculation": ["The learned potential PET-OMat, finite-difference Hessian to precondition DFT's relaxation, 3 runs (6 atoms): 1 to 9 s each on 4 vCPUs (AMD EPYC), summing to 19 s.", "VASP, MS2 relaxation in a fixed cell for the elastic constants, 2 runs (6 atoms, 13×13×13 k-mesh, spin-polarised, 3 steps): 16 to 17 min each on 32 vCPUs.", "VASP, MS2 relaxation in a fixed cell for the elastic constants (6 atoms, 13×13×13 k-mesh, spin-polarised, 1 step): 8.3 min on 16 vCPUs (AMD EPYC).", "Together these used 20 vCPU-hours."]}}